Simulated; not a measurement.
{"formula": "ZrAu6In", "space_group": "C2/m", "property": "plasma frequency and Fermi velocity", "method": {"name": "r²SCAN", "program": "The DFT code and BoltzTraP2 26.3.1", "known_error": "In our tests on 28 metals, its plasma frequencies missed the measured ones by 13% in the median and were mostly too high, most of all in the magnets Fe and FeSn, at 1.7 and 2.6 times the measured."}, "notes": ["BoltzTraP2 interpolated the bands from 1130 irreducible k-points. The sums over the Fermi surface are at 300 K, without spin–orbit coupling. The plasma frequency is Drude's, unscreened. All electrons are taken to have one mean free path λ, which isn't calculated. Correlations that make electrons heavier are left out."], "values": {"plasma_frequency_eV": 3.82, "rms_fermi_velocity_1e5_m_per_s": 6.69, "resistivity_times_mean_free_path_1e-16_ohm_m2": 24.3, "lowest_plasma_frequency_eV": 2.94, "highest_plasma_frequency_eV": 4.48, "resistivity_times_mean_free_path_along_best_axis_1e-16_ohm_m2": 17.9, "resistivity_times_mean_free_path_along_worst_axis_1e-16_ohm_m2": 39.2}, "structure": {"cell": {"a": 9.257, "b": 4.248, "c": 8.279, "beta": 115.75}, "sites": [["Zr", "2a", 0, 0, 0], ["Au", "4i", 0.2462, 0, 0.3693], ["Au", "4i", 0.2545, 0, 0.8799], ["Au", "4i", 0.4987, 0, 0.7509], ["In", "2c", 0, 0, 0.5]], "relaxed_in": "r²SCAN", "starting_structure": "a calculated one from the Alexandria database"}, "ground_state": {"method": "r²SCAN", "program": "dft", "energy_above_hull_meV_per_atom": 31, "magnetic_order": "none"}, "notes_on_the_results": {"notes": ["The plasma frequency is 4.48 eV along b, 3.88 at 4° from [10−1] and 2.94 at 11° from [101], with a root mean square of 3.82. On their own k-mesh, these sums have 0.23 states per eV and atom at the Fermi level.", "The resistivity times λ is 17.9 × 10⁻¹⁶ Ω m² along b, 23.6 at 7° from [10−1] and 39.2 at 14° from [101], with a harmonic mean of 24.3."]}, "run_times": {"this_property": ["r²SCAN single point with band energies, 5 runs (8 atoms, 375 k-points): from 17 s (bands at 148 k-points) to 23 s (bands at 1,130 k-points) on 16 vCPUs (AMD EPYC), summing to 97 s.", "BoltzTraP2, band interpolation and Boltzmann transport, 3 runs (8 atoms): from 6 s (4 bands, 148 irreducible k-points) to 9 s (5 bands, 1,130 irreducible k-points) on 4 vCPUs (AMD EPYC), summing to 22 s.", "Together these used 27 vCPU-minutes."]}}